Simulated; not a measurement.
{"material": "amorphous SiO₂/largely crystalline HfO₂ with an oxide layer of 75% Sc and 25% Ge", "family": "dipole layers between amorphous silica and largely crystalline hafnia", "design": {"dopant": "Ge", "codopant": "Sc", "share": 75}, "added_cations_1e14_per_cm2": {"Ge": 1.81, "Sc": 5.44}, "method": "Learned potentials made this structure. NEP89 quenched the two films, and PET-MAD relaxed them, and then, with every mass set to 25 u, melted the middle of the stack at 5000 K, held it at 3200 K for 4.5 ps, cooled it to 1400 K in 9 ps and then to 100 K, and relaxed it. r²SCAN at 500 eV (PAW, Γ point, dipole correction) then relaxed it for up to 12 steps, towards 0.12 eV/Å. Atoms tagged 0 stayed where the potentials put them, and those tagged 2 moved as one body. The undoped stacks' and crystalline oxides' values were calculated beforehand in the DFT code, with the same PAW files. A threshold shift is the vacuum step of a blank, which is the same stack with a layer of HfO₂, less this stack's.", "check_against_measurements": "This method missed its check: for six elements, differences between mean shifts were 0.32 V off, where 0.25 was allowed and predicting no change gives 0.44. That supports a large change's direction, and not its size. The other quantities are unchecked. No measured shift was compared for Ge. Measured with Sc alone, in other stacks: −0.05 V for a whole film of its oxide, with fixed charge taken out (Adachi et al., ECS Transactions 11(4), 157, 2007).", "limits": "There is no silicon channel, gate metal or fixed charge, and the layer was put at the interface by hand. The potentials have no explicit long-range electrostatics. PET-MAD's energies favour large dipoles more than r²SCAN's do, so it probably exaggerates differences between layers. The slab's free faces can set its gap. The melt's height is fixed by an assumed volume for each oxide, which the added thickness mostly repeats.", "note": "This is one small glass. Its step scatters from glass to glass by 0.6 to 1.2 V, depending on the layer, so only the mean of many is a prediction. A state's shares are as the DFT code divides it among the atoms, and another division would give other shares.", "zero_of_the_shifts": "The blank only adds HfO₂ to HfO₂, which should shift nothing, yet its vacuum step lies 0.26 ± 0.05 V from that of the stack with no layer, for an unknown cause. So the zero of these shifts is unsure by about that much, and those from the blank were mostly more negative than the measured ones. This layer's mean shift is negative from the blank and positive from the stack with no layer, so the calculation doesn't show which way it moves a threshold.", "threshold_shift_of_all_cells_V": {"mean": -0.05, "standard_error": 0.074, "cells": 128, "mean_from_the_stack_with_no_layer": 0.215}, "r2SCAN": {"vacuum_step_hafnia_less_silica_eV": -1.663, "slab_gap_eV": 4.169, "highest_filled_state_shares": {"Si": 0.01, "O": 0.94, "Hf": 0.02, "Sc": 0.02, "Ge": 0.0}, "lowest_empty_state_shares": {"Si": 0.0, "O": 0.39, "Hf": 0.2, "Sc": 0.37, "Ge": 0.03}, "threshold_shift_V": -0.132, "largest_force_left_eV_per_angstrom": 0.055, "dopants": {"Ge": {"effective_coordination_number": 3.79, "oxygen_bond_angstrom": 1.755, "share_of_its_oxygens_on_Si": 0.25, "share_of_its_oxygens_on_Hf": 0.75}, "Sc": {"effective_coordination_number": 4.45, "oxygen_bond_angstrom": 2.048, "share_of_its_oxygens_on_Si": 0.22, "share_of_its_oxygens_on_Hf": 0.72}}, "Si_O_Si_bridges": 42, "oxygens_on_one_Si": 12, "O_O_bonds": 0}, "structure_from_the_learned_potentials": {"cell_angstrom": [10.5, 10.5, 29.0], "elements": "Si O O Si O O Si O O O O O O O O O O O Si Si O Si O O O O Si Si O O Si O O Si Si O Si O Si Si O O O O Si Si O O O O O O O Si Si O O O Si Si Si O O Si O O O Si O O O Si O O O O Hf O O O O Hf O O O O Hf O O O O O O Hf O Hf O O Hf O O O O Hf Hf Hf Hf Hf O Hf Hf Hf Hf O Hf Hf Hf O Hf O O O O Hf O Hf O O O O O O O O O O Hf O O Hf O Hf O O O Sc O Sc Ge Sc O O Ge O O O Sc O Sc O O Sc O O O", "tags": "001001101000110110010000100110111011001001111000011011011100100101110101111211211112112222121222212212221121211121221122111221112212122211222112111111111111111111111", "positions_angstrom": [[9.808, 4.388, 6.161], [6.827, 3.411, 7.955], [9.47, 6.695, 12.482], [0.954, 9.727, 6.609], [6.502, 7.398, 5.613], [5.001, 6.805, 9.955], [3.017, 4.526, 9.398], [2.878, 5.903, 8.517], [8.486, 7.928, 9.905], [0.759, 0.532, 5.623], [5.803, 4.938, 6.165], [9.678, 7.114, 7.617], [4.924, 3.674, 13.229], [5.72, 0.893, 12.545], [9.866, 4.404, 7.776], [3.02, 8.351, 9.352], [10.1, 2.837, 12.757], [4.779, 7.23, 7.45], [6.358, 0.833, 6.597], [8.532, 9.378, 10.668], [8.28, 4.0, 5.767], [10.03, 7.358, 6.053], [0.396, 3.266, 5.668], [7.738, 0.859, 7.495], [6.162, 4.089, 10.694], [0.888, 8.255, 5.927], [6.811, 3.658, 6.359], [0.076, 6.312, 11.42], [0.94, 7.597, 10.895], [4.859, 0.7, 7.313], [10.428, 4.233, 9.268], [2.978, 1.925, 11.601], [8.208, 1.58, 11.679], [3.263, 0.778, 7.747], [5.836, 3.254, 9.314], [3.469, 4.971, 10.909], [3.914, 7.117, 8.793], [10.159, 9.804, 7.631], [6.728, 0.969, 11.242], [6.037, 6.415, 6.808], [4.265, 3.652, 8.774], [3.066, 2.647, 19.355], [6.076, 1.725, 9.936], [1.534, 3.857, 9.344], [4.358, 6.276, 11.35], [0.844, 1.93, 6.474], [7.196, 6.24, 7.967], [6.655, 10.052, 5.616], [10.175, 5.834, 5.487], [0.552, 1.195, 10.934], [10.081, 5.605, 10.045], [2.39, 1.992, 7.036], [2.44, 3.531, 16.416], [2.149, 0.861, 10.78], [7.415, 8.677, 6.01], [9.419, 9.388, 11.996], [9.575, 3.106, 10.072], [2.885, 0.836, 9.326], [9.21, 0.554, 8.142], [8.287, 7.394, 8.385], [9.728, 2.078, 11.302], [6.299, 2.237, 5.752], [8.869, 8.301, 5.366], [2.365, 8.314, 10.836], [10.222, 1.77, 7.673], [5.545, 5.95, 12.383], [6.981, 9.862, 11.002], [6.102, 4.389, 12.337], [7.6, 8.695, 7.652], [9.0, 0.123, 9.676], [2.43, 9.941, 7.277], [7.833, 6.172, 16.207], [5.746, 9.819, 15.689], [0.634, 3.161, 18.756], [6.198, 5.474, 19.97], [6.246, 9.114, 23.623], [5.849, 1.194, 16.3], [1.066, 0.518, 17.394], [2.747, 9.117, 23.625], [3.546, 6.114, 15.375], [2.696, 8.759, 16.107], [4.594, 7.715, 15.891], [4.323, 8.482, 14.029], [4.492, 6.712, 21.621], [8.122, 6.158, 17.809], [1.103, 5.871, 17.652], [4.49, 2.714, 23.197], [9.744, 6.675, 23.582], [0.994, 9.436, 21.812], [2.744, 3.862, 23.634], [9.797, 5.604, 20.021], [6.241, 1.421, 23.568], [1.126, 5.216, 12.087], [2.744, 0.051, 22.092], [0.986, 1.466, 21.612], [6.246, 0.052, 22.095], [4.49, 1.461, 21.611], [2.311, 3.269, 13.924], [9.745, 0.056, 22.098], [9.746, 9.119, 23.63], [10.262, 1.984, 15.534], [4.495, 9.434, 21.806], [7.994, 1.465, 21.616], [4.496, 7.968, 23.202], [1.046, 1.44, 19.465], [7.924, 1.231, 19.293], [0.991, 2.714, 23.202], [2.325, 4.171, 18.232], [6.239, 3.862, 23.625], [0.872, 6.707, 19.466], [8.039, 5.011, 19.35], [8.554, 3.274, 14.543], [7.997, 7.968, 23.202], [8.512, 0.518, 17.478], [6.242, 5.302, 22.101], [2.743, 5.303, 22.107], [2.648, 9.441, 17.952], [4.419, 2.182, 15.36], [0.995, 7.97, 23.207], [9.742, 1.423, 23.572], [4.044, 0.395, 17.632], [2.727, 0.104, 19.864], [7.856, 4.606, 15.775], [9.744, 5.305, 22.108], [7.997, 6.714, 21.62], [9.373, 8.308, 13.729], [9.782, 0.548, 19.925], [6.081, 1.931, 18.17], [7.995, 4.188, 21.815], [7.998, 9.437, 21.809], [1.137, 8.505, 18.888], [2.744, 6.675, 23.578], [4.17, 7.939, 18.148], [2.74, 1.42, 23.563], [0.993, 4.189, 21.82], [6.247, 6.672, 23.572], [4.537, 1.273, 19.364], [9.959, 9.731, 15.201], [4.489, 4.185, 21.81], [7.992, 2.716, 23.202], [9.741, 3.865, 23.634], [4.498, 6.332, 19.317], [2.617, 5.694, 19.915], [0.99, 6.716, 21.624], [7.453, 8.441, 13.77], [1.87, 1.807, 15.584], [2.289, 9.821, 11.44], [0.564, 6.315, 15.621], [9.869, 0.468, 16.389], [3.884, 4.221, 15.08], [7.51, 4.068, 13.028], [8.247, 3.133, 19.13], [0.869, 4.005, 13.274], [7.356, 1.858, 15.16], [4.225, 5.003, 17.988], [3.342, 7.462, 11.836], [3.973, 1.852, 13.226], [6.368, 6.825, 16.005], [5.982, 9.558, 13.698], [6.256, 0.248, 20.017], [9.129, 6.926, 15.525], [2.396, 9.051, 14.124], [0.926, 7.654, 14.228], [2.554, 0.535, 14.22], [10.476, 4.606, 14.66]]}, "structure_after_r2SCAN": {"cell_angstrom": [10.5, 10.5, 29.0], "elements": "Si O O Si O O Si O O O O O O O O O O O Si Si O Si O O O O Si Si O O Si O O Si Si O Si O Si Si O O O O Si Si O O O O O O O Si Si O O O Si Si Si O O Si O O O Si O O O Si O O O O Hf O O O O Hf O O O O Hf O O O O O O Hf O Hf O O Hf O O O O Hf Hf Hf Hf Hf O Hf Hf Hf Hf O Hf Hf Hf O Hf O O O O Hf O Hf O O O O O O O O O O Hf O O Hf O Hf O O O Sc O Sc Ge Sc O O Ge O O O Sc O Sc O O Sc O O O", "tags": "001001101000110110010000100110111011001001111000011011011100100101110101111211211112112222121222212212221121211121221122111221112212122211222112111111111111111111111", "positions_angstrom": [[9.808, 4.388, 6.161], [6.827, 3.411, 7.955], [9.53, 6.798, 12.452], [0.954, 9.727, 6.609], [6.502, 7.398, 5.613], [5.016, 6.832, 9.938], [3.029, 4.534, 9.409], [2.878, 5.903, 8.517], [8.464, 7.956, 9.903], [0.759, 0.532, 5.623], [5.803, 4.938, 6.165], [9.678, 7.114, 7.617], [5.062, 3.793, 13.15], [5.772, 1.036, 12.508], [9.866, 4.404, 7.776], [3.054, 8.381, 9.334], [10.202, 2.942, 12.69], [4.779, 7.23, 7.45], [6.358, 0.833, 6.597], [8.541, 9.408, 10.656], [8.28, 4.0, 5.767], [10.03, 7.358, 6.053], [0.396, 3.266, 5.668], [7.738, 0.859, 7.495], [6.228, 4.176, 10.623], [0.888, 8.255, 5.927], [6.811, 3.658, 6.359], [0.093, 6.408, 11.353], [0.939, 7.688, 10.792], [4.859, 0.7, 7.313], [10.437, 4.276, 9.263], [2.998, 2.012, 11.524], [8.269, 1.645, 11.679], [3.263, 0.778, 7.747], [5.85, 3.289, 9.297], [3.526, 4.985, 10.906], [3.914, 7.117, 8.793], [10.159, 9.804, 7.631], [6.792, 1.056, 11.228], [6.037, 6.415, 6.808], [4.265, 3.652, 8.774], [3.233, 2.988, 19.191], [6.116, 1.773, 9.925], [1.538, 3.886, 9.36], [4.38, 6.318, 11.335], [0.844, 1.93, 6.474], [7.196, 6.24, 7.967], [6.655, 10.052, 5.616], [10.175, 5.834, 5.487], [0.575, 1.209, 10.91], [10.064, 5.66, 10.01], [2.39, 1.992, 7.036], [2.574, 3.804, 16.278], [2.174, 0.901, 10.769], [7.415, 8.677, 6.01], [9.494, 9.471, 11.928], [9.596, 3.138, 10.049], [2.902, 0.824, 9.321], [9.21, 0.554, 8.142], [8.287, 7.394, 8.385], [9.785, 2.134, 11.284], [6.299, 2.237, 5.752], [8.869, 8.301, 5.366], [2.384, 8.359, 10.808], [10.222, 1.77, 7.673], [5.613, 6.055, 12.33], [7.01, 9.924, 11.064], [6.221, 4.513, 12.25], [7.6, 8.695, 7.652], [8.974, 0.151, 9.666], [2.43, 9.941, 7.277], [7.943, 6.375, 16.062], [5.818, 10.004, 15.542], [0.793, 3.478, 18.587], [6.36, 5.808, 19.807], [6.41, 9.517, 23.445], [5.92, 1.388, 16.137], [1.224, 0.795, 17.232], [2.912, 9.52, 23.447], [3.599, 6.324, 15.22], [2.828, 8.998, 15.96], [4.697, 7.913, 15.737], [4.428, 8.646, 13.866], [4.657, 7.114, 21.442], [8.218, 6.429, 17.661], [1.272, 6.181, 17.498], [4.655, 3.116, 23.018], [9.908, 7.078, 23.403], [1.159, 9.839, 21.633], [2.909, 4.265, 23.456], [9.961, 5.951, 19.841], [6.406, 1.824, 23.389], [1.183, 5.334, 11.974], [2.909, 0.454, 21.913], [1.151, 1.869, 21.434], [6.411, 0.455, 21.916], [4.655, 1.864, 21.433], [2.434, 3.458, 13.796], [9.91, 0.458, 21.919], [9.91, 9.522, 23.451], [10.386, 2.203, 15.4], [4.66, 9.837, 21.627], [8.159, 1.868, 21.437], [4.66, 8.37, 23.023], [1.213, 1.76, 19.288], [8.075, 1.544, 19.099], [1.156, 3.116, 23.023], [2.478, 4.499, 18.07], [6.404, 4.265, 23.446], [1.034, 7.05, 19.296], [8.202, 5.31, 19.209], [8.67, 3.451, 14.448], [8.162, 8.371, 23.024], [8.669, 0.751, 17.335], [6.407, 5.705, 21.922], [2.908, 5.706, 21.929], [2.827, 9.726, 17.78], [4.464, 2.374, 15.243], [1.16, 8.373, 23.028], [9.907, 1.826, 23.394], [4.179, 0.704, 17.464], [2.902, 0.443, 19.694], [7.968, 4.804, 15.654], [9.909, 5.708, 21.93], [8.162, 7.117, 21.441], [9.478, 8.444, 13.676], [9.944, 0.903, 19.758], [6.218, 2.22, 17.965], [8.16, 4.591, 21.636], [8.163, 9.839, 21.631], [1.309, 8.841, 18.739], [2.909, 7.078, 23.4], [4.348, 8.251, 17.973], [2.905, 1.823, 23.384], [1.158, 4.592, 21.641], [6.412, 7.075, 23.394], [4.691, 1.614, 19.188], [10.101, 9.924, 15.088], [4.654, 4.588, 21.631], [8.157, 3.119, 23.023], [9.906, 4.268, 23.456], [4.669, 6.653, 19.144], [2.783, 6.044, 19.746], [1.155, 7.119, 21.446], [7.563, 8.57, 13.74], [2.028, 2.031, 15.495], [2.342, 9.864, 11.452], [0.742, 6.487, 15.477], [10.021, 0.685, 16.244], [4.004, 4.442, 14.929], [7.65, 4.23, 12.903], [8.382, 3.442, 18.919], [0.959, 4.137, 13.174], [7.446, 2.046, 15.017], [4.383, 5.338, 17.813], [3.33, 7.476, 11.806], [4.038, 2.012, 13.135], [6.468, 7.006, 15.837], [6.102, 9.686, 13.547], [6.409, 0.598, 19.848], [9.274, 7.094, 15.411], [2.5, 9.253, 13.971], [1.054, 7.842, 14.097], [2.647, 0.732, 14.124], [10.6, 4.778, 14.555]]}, "run_times": ["melt and quench of 2 cells with the learned potential PET-MAD, 64 runs (165 atoms): 1,991 to 5,880 s each on 4 vCPUs (AMD EPYC, Intel Xeon).", "r²SCAN relaxation, 128 runs (165 atoms): 129 to 1,307 s each on 16 vCPUs (AMD EPYC, Intel Xeon).", "HSE06 single point, 4 runs (165 atoms): 437 to 1,139 s each on 16 vCPUs (AMD EPYC, Intel Xeon)."]}